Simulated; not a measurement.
{"formula": "YNi2Ge", "space_group": "R-3m", "property": "electric field gradients and quadrupole couplings", "method": {"name": "r²SCAN", "program": "our DFT code", "known_error": "In our tests on 74 crystals, 83 quadrupole couplings of various elements lay typically 10% from the measured ones, and within 25% four times in five, though small ones can be far off."}, "notes": ["The gradients are for atoms at rest. Vzz is the tensor's principal value of largest size. A coupling is the size of eQVzz/h, for the isotope's tabulated quadrupole moment Q (Stone, IAEA, INDC(NDS)-0833, 2021).", "The gradient at Ni is less sure than the known error says. In our repeats of gradients over 0.3 × 10²¹ V/m² that passed our other checks, our DFT code's and VASP's sizes differed by over a quarter at 17 of 48 sites of Ni and 12 of 44 of Ir, against 4% of all others."], "caution": "Some of these results are doubtful; see the notes after them.", "values": {"sites": {"Y": {"Vzz_1e21_V_per_m2": -8.07, "asymmetry": 0.0}, "Ni": {"Vzz_1e21_V_per_m2": 4.15, "asymmetry": 0.0, "isotope": "61Ni", "quadrupole_coupling_size_MHz": 16.3, "highest_NQR_line_MHz": 8.13}, "Ge": {"Vzz_1e21_V_per_m2": 11.5, "asymmetry": 0.0, "Vzz_axis": "along c", "isotope": "73Ge", "quadrupole_coupling_size_MHz": 54.5, "highest_NQR_line_MHz": 9.09}}}, "structure": {"cell": {"a": 4.043, "c": 13.976}, "sites": [["Y", "3a", 0, 0, 0], ["Ni", "6c", 0, 0, 0.1996], ["Ge", "3b", 0, 0, 0.5]], "relaxed_in": "r²SCAN", "starting_structure": "a guess, made by putting other elements into a known structure and scaling its cell"}, "ground_state": {"method": "r²SCAN", "program": "our DFT code", "energy_above_hull_meV_per_atom": 86, "magnetic_order": "none"}, "notes_on_the_results": {"notes": ["By Löwdin's projections, Ge's p orbital along the axis of Vzz holds 1.10 electrons, and the two across it 1.16 each on average. These counts move charge from anions to cations, so they compare only between sites with like neighbours, and to about 0.03 electron. In our tests an imbalance of under 0.2 electron followed the gradient poorly.", "At Y and Ni, a coarser mesh of k-points may change the gradient by up to a quarter, or by 0.04 × 10²¹ V/m² where it is small.", "The remaining notes are on the crystal's structure and ground state.", "Another structure of this formula, one built by analogy with a form of YPd₂Ge, in space group Pnma, lies 47 meV per atom below the crystal."]}, "run_times": {"this_property": ["Our DFT code, r²SCAN single point with electric field gradients (4 atoms, 15,680 k-points): 39 s on 16 vCPUs (Intel Xeon).", "Our DFT code, r²SCAN single point with electric field gradients (4 atoms, 5,600 k-points): 54 s on 4 vCPUs (Intel Xeon).", "Our DFT code, r²SCAN single point (4 atoms, 4,000 k-points): 35 s on 4 vCPUs (Intel Xeon).", "Together these used 16 vCPU-minutes."]}}